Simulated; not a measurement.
{"material": "amorphous Hf₆₆Ba₁₈Al₁₆ oxide", "nominal_atomic_percent": {"Al": 5.84, "Ba": 6.57, "Hf": 24.09, "O": 63.5}, "how_its_cells_were_made": "The learned potential PET-MAD-S 1.6 cooled 6 melts of about 101 atoms (starting temperature 4300 to 4500 K) at 95 to 99 K/ps, with its pressure corrected to DFT's, to 45% of their starting temperature, and then to 300 K in a few ps. VASP, in r²SCAN+rVV10 without spin, then relaxed each glass's atoms and volume at 0 K. Springs kept the hot anions from pairing. So fast a quench leaves more disorder than a real glass has, and the composition may really crystallise or unmix.", "cell": "Number 5 of 6. One cell's values scatter about the glass's.", "atoms_in_the_cell": {"Al": 6, "Ba": 7, "Hf": 25, "O": 66}, "structure": {"method": "A learned potential's quench, last relaxed in r²SCAN+rVV10 by our DFT code.", "cubic_cell_side_angstrom": 11.269, "positions_angstrom": {"Al": [[5.78, 5.99, 10.24], [6.03, 3.57, 8.63], [0.95, 2.92, 0.99], [10.51, 6.37, 10.16], [0.01, 11.21, 1.29], [4.8, 10.02, 3.01]], "Ba": [[0.23, 2.61, 4.24], [2.76, 10.35, 5.96], [3.51, 3.82, 10.64], [8.35, 3.39, 0.57], [2.43, 10.72, 9.72], [2.74, 6.63, 8.12], [9.25, 10.97, 9.75]], "Hf": [[4.09, 7.5, 0.7], [3.3, 2.63, 7.08], [0.34, 3.85, 8.94], [7.68, 5.87, 3.5], [3.34, 1.26, 1.95], [11.04, 8.5, 7.25], [6.15, 5.07, 6.18], [8.21, 0.22, 2.32], [10.65, 5.74, 2.45], [0.61, 8.49, 0.98], [5.66, 11.08, 0.38], [7.84, 7.84, 1.01], [8.05, 2.96, 4.21], [3.89, 4.44, 3.04], [5.89, 0.67, 7.89], [10.18, 5.61, 5.6], [6.18, 8.97, 9.42], [4.74, 7.37, 4.28], [10.14, 9.05, 3.75], [8.92, 3.27, 7.66], [5.16, 1.71, 4.56], [6.74, 9.12, 6.21], [9.09, 11.25, 5.84], [8.36, 6.75, 8.51], [1.51, 7.1, 4.66]], "O": [[5.46, 5.41, 4.24], [2.09, 3.95, 7.98], [4.2, 1.37, 0.17], [4.11, 8.35, 2.63], [4.74, 2.53, 2.73], [0.54, 5.33, 4.23], [0.37, 8.88, 5.16], [4.2, 5.57, 1.51], [10.64, 4.06, 6.83], [8.71, 6.0, 1.75], [4.62, 0.97, 6.35], [9.69, 0.46, 0.92], [10.01, 2.37, 8.96], [6.3, 6.95, 8.88], [2.28, 8.11, 0.2], [11.01, 4.0, 1.54], [2.11, 1.16, 7.41], [6.13, 4.29, 10.24], [9.68, 5.0, 9.16], [7.21, 2.23, 8.27], [3.21, 7.81, 5.57], [0.35, 10.19, 11.13], [0.61, 6.66, 6.42], [9.56, 6.97, 4.01], [8.48, 9.34, 5.16], [4.64, 9.22, 10.71], [9.03, 9.18, 2.04], [7.13, 1.09, 0.84], [8.59, 6.89, 10.54], [6.72, 7.44, 2.87], [6.1, 7.12, 0.28], [1.07, 2.81, 10.54], [6.15, 7.16, 5.96], [0.57, 7.49, 2.82], [6.37, 10.31, 2.19], [5.27, 9.77, 7.68], [6.3, 3.13, 5.51], [7.29, 11.16, 6.68], [10.88, 6.81, 0.58], [4.06, 6.31, 10.25], [0.35, 9.95, 2.45], [8.06, 5.01, 5.43], [3.92, 10.64, 1.51], [9.08, 2.03, 2.82], [7.03, 1.07, 4.0], [9.84, 11.11, 3.99], [9.11, 2.06, 5.93], [5.36, 9.39, 4.68], [7.14, 4.06, 2.83], [6.22, 11.14, 9.65], [1.17, 1.24, 1.64], [1.51, 9.01, 7.95], [3.05, 6.05, 3.84], [9.64, 4.38, 3.84], [4.84, 4.49, 7.56], [7.78, 8.77, 8.06], [3.45, 3.06, 5.03], [10.25, 10.43, 7.18], [7.4, 9.43, 11.01], [0.81, 5.58, 9.77], [2.44, 3.35, 1.91], [7.42, 4.77, 7.88], [3.9, 0.24, 3.75], [10.38, 7.75, 9.02], [9.35, 7.01, 6.77], [4.69, 2.24, 8.64]]}}, "density": {"method": "The volume that VASP's r²SCAN+rVV10 gave after the learned potential's quench.", "known_error": "It was 4% from the measured density (root mean square) in 45 oxide glasses and dense films.", "g_per_cm3": 7.71}, "thermal_conductivity": {"method": "Calculated by the harmonic theory of Allen and Feldman, in r²SCAN+rVV10 without spin, by our plane-wave PAW DFT code. That relaxed the cell's atoms again at its volume, to 0.003 eV/Å, and found its force constants by perturbation theory, at 500 eV and Γ. They were interpolated to 4×4×4 wavevectors, with the long-ranged forces of the Born charges. A mode's diffusivity sums its couplings to the others by the heat flux, and we gave that sum's delta function a Gaussian's standard deviation of 1.1 meV, which is four spacings of the lower half of the modes. The modes have Bose–Einstein statistics, and the structure is frozen at every temperature. Anharmonicity, the long free paths of sound waves, any electrons' heat and a film's interfaces are left out.", "known_error": "It usually reads low, and it failed its check on films. For about 55 bulk oxide glasses at room temperature, it gave a median 0.8 of the measured value, and 0.65 to 1.1 for eight in ten. About a quarter of those were measured as diffusivities, which we multiplied by our own heat capacities. For 19 oxide and nitride films the median was 0.8 too, but that range was 0.5 to 1.6, and it predicted the changes between one laboratory's films no better than assuming none. In–Zn and In–Ga–Zn oxides read 0.45 to 0.75, and no oxide of Hf or Zr could be checked. Other temperatures are nearly unchecked, and the cold values can be much lower still, as Si₃N₄'s was at 100 K.", "at_300_k_w_per_m_k": 0.644, "along_x_y_and_z_at_300_k_w_per_m_k": [0.587, 0.695, 0.65], "by_temperature_w_per_m_k": {"100 K": 0.328, "150 K": 0.443, "200 K": 0.532, "250 K": 0.597, "300 K": 0.644, "400 K": 0.703, "500 K": 0.736, "600 K": 0.756}}, "dielectric_response": {"method": "Perturbation theory in r²SCAN+rVV10 by our DFT code, on a shifted 2×2×2 mesh, with the ions' part from the harmonic modes at Γ. One soft mode can dominate that part in a cell.", "known_error": "These weren't themselves checked against measurements. In 356 oxide cells both constants were a median 2% above those of a method in VASP, whose static constant erred by about 25% against measured oxides. That one was 1.6 to 1.8 times too high for five of nine films with much La or Zr, and only 0.4 to 0.6 of the four highest measured constants, those of Nb₂O₅, SrTa₂O₆, LaLuO₃ and a bismuth borate.", "electronic_dielectric_constant": 3.83, "static_dielectric_constant": 19.3, "mean_born_charges_e": {"Al": 2.83, "Ba": 2.82, "Hf": 4.67, "O": -2.33}}, "run_times": ["r²SCAN+rVV10 relaxation, perturbation theory with a field and Allen–Feldman sums in our DFT code (104 atoms): 908 s on 16 vCPUs (AMD EPYC)."]}